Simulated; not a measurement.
{"series": "The ions of FeBrₙ(CO)2, in the gas", "what_changes": "the number of Br ligands, n", "about": "These values are gathered from the members' own records, and the series may have further members that aren't given here. A pair of members is compared in the methods that have both. The methods disagree on it if two put it in opposite orders, each by more than any stated margin, and it's otherwise too close to tell if one is within that margin. Signs are counted likewise. A percentage is null where the mean size is within the margin. Agreement between methods doesn't show that they're right.", "quantities": [{"quantity": "the vertical ionisation energy, in eV", "methods_and_checks": ["Single points in PySCF, in a triple-zeta basis with diffuse functions (quadruple zeta for CCSD(T)), on ωB97X-D3(BJ) structures, with a shared spin–orbit shift and, unless the value is vertical, zero-point energy. A member may never have been made. The check that follows covers only the members that are marked as within it. On 24 measured vertical ionisation energies of transition metals' compounds (d⁰ and d¹⁰ halides and oxides, metallocenes and two carbonyls), ωB97M-V is off by a mean of 0.22 eV (2.3%), which passes the limit of 5% that was set beforehand, as do its trends."], "members": [{"member": "Fe(CO)2", "note": "CCSD(T) is unsure, since its triples move it by 0.60 eV for this value. In the reference determinant of CCSD(T), Fe(CO)2 is a mixture of spins (⟨S²⟩ is 2.26, against 2.00 for a pure triplet), which makes CCSD(T) and B2GP-PLYP-D3(BJ) less sure.", "ωB97M-V": 6.58, "PBE0-D3(BJ)": 6.55, "r²SCAN-D4": 6.66, "B2GP-PLYP-D3(BJ)": 6.94, "CCSD(T)": 6.75}, {"member": "FeBr(CO)2", "note": "The methods disagree on the spin of FeBr(CO)2: the doublet is lower in r²SCAN-D4 and B2GP-PLYP-D3(BJ), by up to 0.14 eV. The relaxed FeBr(CO)2 is taken as the quartet in every method. In the reference determinant of B2GP-PLYP-D3(BJ), FeBr(CO)2 is a mixture of spins (⟨S²⟩ is 4.08, against 3.75 for a pure quartet), which makes B2GP-PLYP-D3(BJ) less sure.", "ωB97M-V": 8.2, "PBE0-D3(BJ)": 8.25, "r²SCAN-D4": 8.42, "B2GP-PLYP-D3(BJ)": 8.19, "CCSD(T)": 8.08}, {"member": "FeBr2(CO)2", "note": "ωB97M-V is 0.36 eV from CCSD(T) for this value, so the main value is unsure.", "ωB97M-V": 9.23, "PBE0-D3(BJ)": 8.95, "r²SCAN-D4": 8.74, "B2GP-PLYP-D3(BJ)": 8.99, "CCSD(T)": 8.87}], "agreement": {"margin": 0.05, "all methods": {"on_each_member's_sign": {"agree": 3, "disagree": 0}, "on_each_pair's_order": {"agree": 3, "disagree": 0}}, "PBE0-D3(BJ) against ωB97M-V": {"on_each_member's_sign": {"agree": 3, "disagree": 0}, "on_each_pair's_order": {"agree": 3, "disagree": 0}, "mean_difference": -0.0867, "mean_absolute_difference_as_percent_of_the_mean_size": 1.5, "mean_absolute_difference_in_changes_between_members_as_percent_of_their_mean_size": 12.5}, "r²SCAN-D4 against ωB97M-V": {"on_each_member's_sign": {"agree": 3, "disagree": 0}, "on_each_pair's_order": {"agree": 3, "disagree": 0}, "mean_difference": -0.0633, "mean_absolute_difference_as_percent_of_the_mean_size": 3.3, "mean_absolute_difference_in_changes_between_members_as_percent_of_their_mean_size": 26.8}, "B2GP-PLYP-D3(BJ) against ωB97M-V": {"on_each_member's_sign": {"agree": 3, "disagree": 0}, "on_each_pair's_order": {"agree": 3, "disagree": 0}, "mean_difference": 0.0367, "mean_absolute_difference_as_percent_of_the_mean_size": 2.5, "mean_absolute_difference_in_changes_between_members_as_percent_of_their_mean_size": 22.6}, "CCSD(T) against ωB97M-V": {"on_each_member's_sign": {"agree": 3, "disagree": 0}, "on_each_pair's_order": {"agree": 3, "disagree": 0}, "mean_difference": -0.103, "mean_absolute_difference_as_percent_of_the_mean_size": 2.7, "mean_absolute_difference_in_changes_between_members_as_percent_of_their_mean_size": 20.0}}}, {"quantity": "the adiabatic ionisation energy, in eV", "methods_and_checks": ["Single points in PySCF, in a triple-zeta basis with diffuse functions (quadruple zeta for CCSD(T)), on ωB97X-D3(BJ) structures, with a shared spin–orbit shift and, unless the value is vertical, zero-point energy. A member may never have been made. Each ion has the lowest form that any start reached. Other isomers weren't searched for, and may lie lower. The check that follows covers only the members that are marked as within it. On 23 measured adiabatic ionisation energies of transition metals' compounds (small oxides, carbonyls, Cp compounds and three monofluorides), ωB97M-V is off by a mean of 0.22 eV (2.9%), which passes the limit of 5% that was set beforehand, as do its trends."], "members": [{"member": "Fe(CO)2", "note": "It's within the check. ωB97M-V is 0.37 eV from CCSD(T) for this value, so the main value is unsure. CCSD(T) is unsure, since its triples move it by 0.73 eV for this value. Its own record has more doubts.", "ωB97M-V": 6.28, "PBE0-D3(BJ)": 6.41, "r²SCAN-D4": 6.64, "B2GP-PLYP-D3(BJ)": 6.83, "CCSD(T)": 6.65}, {"member": "FeBr(CO)2", "note": "The methods disagree on the spin of FeBr(CO)2: the doublet is lower in r²SCAN-D4 and B2GP-PLYP-D3(BJ), by up to 0.14 eV. The relaxed FeBr(CO)2 is taken as the quartet in every method. In the reference determinant of B2GP-PLYP-D3(BJ), FeBr(CO)2 is a mixture of spins (⟨S²⟩ is 4.08, against 3.75 for a pure quartet), which makes B2GP-PLYP-D3(BJ) less sure.", "ωB97M-V": 7.72, "PBE0-D3(BJ)": 7.86, "r²SCAN-D4": 8.21, "B2GP-PLYP-D3(BJ)": 7.76, "CCSD(T)": 7.71}, {"member": "FeBr2(CO)2", "note": "The methods disagree on the spin of FeBr2(CO)2⁺: the quartet is lower in r²SCAN-D4, by up to 0.11 eV. The relaxed FeBr2(CO)2⁺ is taken as the sextet in every method.", "ωB97M-V": 9.0, "PBE0-D3(BJ)": 8.79, "r²SCAN-D4": 8.61, "B2GP-PLYP-D3(BJ)": 8.78, "CCSD(T)": 8.7}], "agreement": {"margin": 0.05, "all methods": {"on_each_member's_sign": {"agree": 3, "disagree": 0}, "on_each_pair's_order": {"agree": 3, "disagree": 0}}, "PBE0-D3(BJ) against ωB97M-V": {"on_each_member's_sign": {"agree": 3, "disagree": 0}, "on_each_pair's_order": {"agree": 3, "disagree": 0}, "mean_difference": 0.02, "mean_absolute_difference_as_percent_of_the_mean_size": 2.1, "mean_absolute_difference_in_changes_between_members_as_percent_of_their_mean_size": 12.9}, "r²SCAN-D4 against ωB97M-V": {"on_each_member's_sign": {"agree": 3, "disagree": 0}, "on_each_pair's_order": {"agree": 3, "disagree": 0}, "mean_difference": 0.153, "mean_absolute_difference_as_percent_of_the_mean_size": 5.4, "mean_absolute_difference_in_changes_between_members_as_percent_of_their_mean_size": 32.4}, "B2GP-PLYP-D3(BJ) against ωB97M-V": {"on_each_member's_sign": {"agree": 3, "disagree": 0}, "on_each_pair's_order": {"agree": 3, "disagree": 0}, "mean_difference": 0.123, "mean_absolute_difference_as_percent_of_the_mean_size": 3.5, "mean_absolute_difference_in_changes_between_members_as_percent_of_their_mean_size": 28.3}, "CCSD(T) against ωB97M-V": {"on_each_member's_sign": {"agree": 3, "disagree": 0}, "on_each_pair's_order": {"agree": 3, "disagree": 0}, "mean_difference": 0.02, "mean_absolute_difference_as_percent_of_the_mean_size": 3.0, "mean_absolute_difference_in_changes_between_members_as_percent_of_their_mean_size": 24.6}}}, {"quantity": "the adiabatic electron affinity, in eV", "methods_and_checks": ["Single points in PySCF, in a triple-zeta basis with diffuse functions (quadruple zeta for CCSD(T)), on ωB97X-D3(BJ) structures, with a shared spin–orbit shift and, unless the value is vertical, zero-point energy. A member may never have been made. Each ion has the lowest form that any start reached. Other isomers weren't searched for, and may lie lower. The check that follows covers only the members that are marked as within it. On 36 measured adiabatic electron affinities of transition metals' compounds (mostly oxides and carbonyls, with only two halides), ωB97M-V is off by a mean of 0.20 eV (9.8%), which passes the limit of 12% that was set beforehand, as do its trends."], "members": [{"member": "Fe(CO)2", "note": "The methods disagree on the spin of Fe(CO)2⁻: the quartet is lower in r²SCAN-D4, by up to 0.31 eV. The relaxed Fe(CO)2⁻ is taken as the doublet in every method. The double hybrid lies 0.72 eV outside the other functionals' range for this value. Either side may be wrong, as where one determinant describes a species badly. Its own record has more doubts.", "ωB97M-V": 0.87, "PBE0-D3(BJ)": 1.03, "B2GP-PLYP-D3(BJ)": 0.15, "CCSD(T)": 0.84}, {"member": "FeBr(CO)2", "note": "The methods disagree on the spin of FeBr(CO)2: the doublet is lower in r²SCAN-D4 and B2GP-PLYP-D3(BJ), by up to 0.14 eV. The relaxed FeBr(CO)2 is taken as the quartet in every method. ωB97M-V is 0.41 eV from CCSD(T) for this value, so the main value is unsure. Its own record has more doubts.", "ωB97M-V": 1.86, "PBE0-D3(BJ)": 2.1, "r²SCAN-D4": 2.57, "B2GP-PLYP-D3(BJ)": 1.96, "CCSD(T)": 2.27}, {"member": "FeBr2(CO)2", "note": "In the reference determinant of CCSD(T), FeBr2(CO)2⁻ is a mixture of spins (⟨S²⟩ is 4.10, against 3.75 for a pure quartet), which makes CCSD(T) and B2GP-PLYP-D3(BJ) less sure.", "ωB97M-V": 2.55, "PBE0-D3(BJ)": 2.75, "r²SCAN-D4": 3.11, "B2GP-PLYP-D3(BJ)": 2.5, "CCSD(T)": 2.69}]}, {"quantity": "the peak of the total cross section for ionisation by electrons, in Å²", "methods_and_checks": ["The binary-encounter-Bethe (BEB) model, on PySCF's Hartree–Fock orbitals with its threshold moved to DFT's ionisation energy, or on G₀W₀'s levels from ωB97X-D3(BJ). Both have core potentials beyond Ne. On 1 measured peak cross section of a transition metal's compound, BEB on Hartree–Fock's levels is off by 0.30 Å² (2.0%), but that is too few to judge."], "members": [{"member": "Fe(CO)2", "note": "In the reference determinant of CCSD(T), Fe(CO)2 is a mixture of spins (⟨S²⟩ is 2.26, against 2.00 for a pure triplet), which makes CCSD(T) and B2GP-PLYP-D3(BJ) less sure.", "BEB on Hartree–Fock's levels": 8.49, "BEB on G₀W₀'s levels": 10.9}, {"member": "FeBr(CO)2", "note": "The methods disagree on the spin of FeBr(CO)2: the doublet is lower in r²SCAN-D4 and B2GP-PLYP-D3(BJ), by up to 0.14 eV. The relaxed FeBr(CO)2 is taken as the quartet in every method. In the reference determinant of B2GP-PLYP-D3(BJ), FeBr(CO)2 is a mixture of spins (⟨S²⟩ is 4.08, against 3.75 for a pure quartet), which makes B2GP-PLYP-D3(BJ) less sure.", "BEB on Hartree–Fock's levels": 11.7, "BEB on G₀W₀'s levels": 14.0}, {"member": "FeBr2(CO)2", "BEB on Hartree–Fock's levels": 15.4, "BEB on G₀W₀'s levels": 17.3}], "agreement": {"BEB on G₀W₀'s levels against BEB on Hartree–Fock's levels": {"on_each_member's_sign": {"agree": 3, "disagree": 0}, "on_each_pair's_order": {"agree": 3, "disagree": 0}, "mean_difference": 2.2, "mean_absolute_difference_as_percent_of_the_mean_size": 18.6, "mean_absolute_difference_in_changes_between_members_as_percent_of_their_mean_size": 7.4}}}, {"quantity": "the mean static electronic polarisability, in Å³", "methods_and_checks": ["ωB97M-V without its VV10 term, in PySCF, with all electrons in x2c-TZVPPall and diffuse functions. The polarisability is the electronic part alone, from the dipole in small static fields. The check that follows covers only the members that are marked as within it. On 16 measured polarisabilities (of hydrides, halides, three metallocenes and OsO4), ωB97M-V is off by a mean of 0.31 Å³ (3.6%), which passes the limit of 6% that was set beforehand, as do its trends."], "members": [{"member": "Fe(CO)2", "note": "In the reference determinant of CCSD(T), Fe(CO)2 is a mixture of spins (⟨S²⟩ is 2.26, against 2.00 for a pure triplet), which makes CCSD(T) and B2GP-PLYP-D3(BJ) less sure.", "ωB97M-V": 13.8}, {"member": "FeBr(CO)2", "note": "The methods disagree on the spin of FeBr(CO)2: the doublet is lower in r²SCAN-D4 and B2GP-PLYP-D3(BJ), by up to 0.14 eV. The relaxed FeBr(CO)2 is taken as the quartet in every method. In the reference determinant of B2GP-PLYP-D3(BJ), FeBr(CO)2 is a mixture of spins (⟨S²⟩ is 4.08, against 3.75 for a pure quartet), which makes B2GP-PLYP-D3(BJ) less sure.", "ωB97M-V": 13.0}, {"member": "FeBr2(CO)2", "ωB97M-V": 15.3}]}]}